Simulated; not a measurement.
{"formula": "Sc2Mg3Hf2", "space_group": "Cmmm", "property": "relaxed structure and formation energy", "method": {"name": "r²SCAN", "program": "dft", "known_error": "On alloys and other crystals with few anions or none in our tests, it missed measured formation enthalpies by 0.05 eV per atom and volumes by 1.5% on average. Its competing phases and elements may have used any of our builds. Put on one zero, their energies agreed within 0.13 meV per atom in nine of ten, but about one magnetic run in fifty ended in another state."}, "notes": ["A learned potential took the relaxation's first steps, and DFT finished it. No distortion of lower symmetry was looked for, except any that an order of spins or orbitals brings, so the crystal may be unstable against one.", "The values with spin–orbit coupling rest on a further run, with no atom moved. All the others leave it out.", "The hull is built from a list of measured and predicted phases of these elements, in the same method. Most of those were relaxed by a learned potential and then loosely by DFT, which in a few left the potential's cell as it was.", "In our tests the cohesive energies of 22 transition metals missed by 0.4 eV per atom on average, and a compound carries its elements' errors in proportion.", "The states at the Fermi level are averaged over about 0.1 eV.", "A label such as Mg1 counts that element's sites, in the structure's order.", "The formation energy is relative to hcp Sc (ferromagnetic in r²SCAN, unlike the real metal; the moments lower that metal by about 40 meV per Sc atom), hcp Mg and hcp Hf.", "Our list of phases has no other structure of this formula, so none was compared."], "caution": "Some of these results are doubtful; see the notes after them.", "structure": {"cell": {"a": 4.93, "b": 21.323, "c": 3.114}, "sites": [["Sc", "4i", 0, 0.1523, 0], ["Mg", "2a", 0, 0, 0], ["Mg", "4j", 0, 0.4256, 0.5], ["Hf", "4j", 0, 0.2796, 0.5]], "relaxed_in": "r²SCAN", "before_relaxation": {"source": "a calculated one from the Alexandria database", "space_group": "Cmmm", "cell": {"a": 4.949, "b": 21.388, "c": 3.113}, "sites": [["Sc", "4i", 0, 0.1528, 0], ["Mg", "2a", 0, 0, 0], ["Mg", "4j", 0, 0.4257, 0.5], ["Hf", "4j", 0, 0.28, 0.5]]}}, "values": {"formation_energy_eV_per_atom": 0.036, "energy_above_hull_meV_per_atom": 62, "cohesive_energy_eV_per_atom": 3.67, "band_gap_eV": 0.0, "states_at_fermi_level_per_eV_per_atom": 0.84, "unenhanced_sommerfeld_coefficient_mJ_per_K2_per_mol_of_atoms": 1.98, "density_g_per_cm3": 5.27, "volume_Å3_per_atom": 23.38, "magnetic_order": "none", "formation_energy_with_spin_orbit_eV_per_atom": 0.037, "band_gap_with_spin_orbit_eV": 0.0, "states_at_fermi_level_with_spin_orbit_per_eV_per_atom": 0.84, "dimensions_of_bonding": 3, "is_polar": false, "nearest_neighbours_Å": {"Hf–Hf": 2.77, "Mg–Mg": 3.11, "Sc–Sc": 3.11}, "neighbours": {"Sc": "2 Sc at 3.11 Å, 6 Hf (2 at 3.13 and 4 at 3.26 Å) and 5 Mg (1 at 3.25 and 4 at 3.35 Å)", "Mg1": "10 Mg (2 at 3.11 and 8 at 3.32 Å) and 2 Sc at 3.25 Å [cuboctahedron]", "Mg2": "7 Mg (2 at 3.11, 1 at 3.17 and 4 at 3.32 Å), 1 Hf at 3.11 Å and 4 Sc at 3.35 Å [cuboctahedron]", "Hf": "4 Hf (2 at 2.77 and 2 at 3.11 Å, the nearest two 126° apart), 1 Mg at 3.11 Å and 6 Sc (2 at 3.13 and 4 at 3.26 Å)"}, "lowest_mixture_of_other_formulas": [{"formula": "ScMg", "space_group": "Pm-3m", "share_of_atoms": 0.371, "formation_energy_eV_per_atom": -0.039, "structure_is_from": "the Materials Project"}, {"formula": "ScMg3", "space_group": "P6_3/mmc", "share_of_atoms": 0.324, "formation_energy_eV_per_atom": -0.033, "structure_is_from": "the Materials Project"}, {"formula": "ScHf15", "space_group": "P-6m2", "share_of_atoms": 0.305, "formation_energy_eV_per_atom": -0.004, "structure_is_by_analogy": true}], "energy_above_that_mixture_meV_per_atom": 62}, "notes_on_the_results": {"notes": ["In a separate calculation of its elastic constants at 0 K, a strain lowered the structure's energy, so it came out mechanically unstable. These values are for it undistorted.", "No lower state came from starting with parallel or opposed spins. The first, coarse run had moments, which died in the relaxation."]}, "run_times": {"relaxation_and_ground_state": ["The learned potential PET-MAD, first guess at the structure, which DFT may not use (7 atoms): 12 s on 4 vCPUs (Intel Xeon).", "r²SCAN single point, 14 runs: from 9 s (7 atoms, 288 k-points, light settings) to 46 s (14 atoms, 96 k-points, spin-polarised, light settings) on 4 vCPUs, summing to 4.9 min.", "r²SCAN single point, 4 runs (14 atoms, spin-polarised, light settings): from 10 s (120 k-points) to 17 s (144 k-points) on 16 vCPUs (AMD EPYC), summing to 57 s.", "r²SCAN relaxation, 2 runs (7 atoms, 224 k-points, spin-polarised, 6 steps): 19 to 23 s each on 16 vCPUs.", "r²SCAN single point with band energies (7 atoms, 256 k-points, bands at 233 k-points): 9 s on 16 vCPUs (AMD EPYC).", "r²SCAN single point with density of states (7 atoms, 140 k-points, 1,120-point k-mesh for the density of states): 20 s on 4 vCPUs (Intel Xeon).", "r²SCAN+SOC single point with density of states (7 atoms, 140 k-points, 1,120-point k-mesh for the density of states): 43 s on 16 vCPUs (Intel Xeon).", "Together these used 62 vCPU-minutes."]}}